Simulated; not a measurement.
{"formula": "YSe2", "space_group": "P4/nmm", "property": "orbital make-up of the electronic states", "method": {"name": "r²SCAN, with Löwdin's projections of the states", "program": "our DFT code", "known_error": "In our tests on 61 crystals, our DFT code and VASP agreed within 0.05 eV on a centre and 1 point on a share nine times in ten, but another choice of orbitals often changes a share by 10 to 60% of itself, and typically moves a centre by 0.1 eV, or by 0.3 for an early metal's d and 0.7 for a metal's p."}, "notes": ["Our DFT code projects the states on free atoms' orbitals, made orthogonal by Löwdin's method, and our own script averages over energy, so counts and shares are approximate.", "A shell's centre is the mean energy of the middle 80% of its filled states, over all its element's atoms, and its marks are the means around their 10% and 90% points. Its count includes its share of the bonds, so a formally empty shell has one too.", "Energies are from the Fermi level, and states are counted down to −17 eV. A shell may have gaps between its marks, so its centre is a mean and needn't be a level. Weight in a distant band can pull a mark far out, and the centre too.", "Densities of states are of both spins, and are converged to about 5%, except beside narrow peaks and in dips. Those at the Fermi level are averaged over about 0.1 eV, so beside a steep edge they take in its tail.", "The rest of the states lies in shells that aren't named, such as most elements' outer s, or in no orbital, as between the atoms. Most metals' empty p shells aren't projected on, so their neighbours' counts and shares take in part of that weight.", "The d shell of Y is wide enough to take in part of the neighbours' states, so its weight in the filled states and at the Fermi level can be too high.", "These states are calculated without spin–orbit coupling, which would split Se 4p."], "values": {"filled_shells": {"Y 4d": {"electrons_per_atom": 1.8, "centre_eV": null, "lower_mark_eV": null, "upper_mark_eV": -2.0}, "Se 4p": {"electrons_per_atom": 4.5, "centre_eV": -3.47, "lower_mark_eV": -5.7, "upper_mark_eV": -1.6}}, "states_at_the_fermi_level_per_eV_per_atom": 0.13, "mean_states_per_eV_per_atom_in_ranges_from_the_fermi_level": {"−1.5 to 0 eV": 0.19, "−0.3 to 0 eV": 0.14, "0 to 0.3 eV": 0.15, "0 to 1.5 eV": 0.2}, "shares_at_the_fermi_level_percent": {"Se 4p": 83, "Y 4d": 10, "the rest": 7}, "states_at_the_fermi_level_per_eV_per_atom_of_its_element": {"Y 4d": 0.04, "Se 4p": 0.16}}, "structure": {"origin_choice": 2, "cell": {"a": 4.072, "c": 8.305}, "sites": [["Y", "2c", 0.25, 0.25, 0.2735], ["Se", "2a", 0.75, 0.25, 0], ["Se", "2c", 0.25, 0.25, 0.6305]], "relaxed_in": "r²SCAN", "starting_structure": "a calculated one from the Alexandria database"}, "ground_state": {"method": "r²SCAN", "program": "our DFT code", "energy_above_hull_meV_per_atom": 43, "magnetic_order": "none"}, "notes_on_the_results": {"notes": ["Part of Y 4d lies far down, among the s bands, which pull its lower mark down to −12.6 eV, and can pull its centre too, which comes out at −4.31 eV, so neither is given as a value.", "Within 1.5 eV of the Fermi level the density of states, per eV and atom and averaged over about 0.1 eV, is highest (0.50) at the lower end of that range. Within 1.5 eV of the Fermi level it is lowest (0.13) at the Fermi level.", "The remaining notes are on the crystal's structure and ground state.", "Another structure of this formula, one built by analogy with a form of PmSe₂, in space group P2_1/c, lies 20 meV per atom below the crystal."]}, "run_times": {"this_property": ["Our DFT code, r²SCAN single point with density of states (6 atoms, 405 k-points, 2,048-point k-mesh for the density of states): 30 s on 4 vCPUs (Intel Xeon)."]}}